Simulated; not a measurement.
{"material": "β-Al₁.₅In₀.₅O₃/β-AlGaO₃ on β-Ga₂O₃(010)", "family": "junctions of β-Ga₂O₃'s alloys", "design": {"substrate": "beta-Ga2O3", "face": "010", "first": "beta-Al1.5In0.5O3", "second": "beta-AlGaO3"}, "junction": "β-Al₁.₅In₀.₅O₃/β-AlGaO₃ on β-Ga₂O₃(010)", "structure": "β-gallia", "substrate": "β-Ga₂O₃", "face": "(010)", "method": {"program": "dft", "version": "0.2.0 for most permittivities and relaxations of superlattices", "settings": "PAW at 520 eV. Each layer is relaxed in r²SCAN as a strained bulk crystal. Its band edges are those of a dielectric-dependent hybrid, which is PBE0 with its share of exact exchange set once to the inverse of the layer's electronic permittivity in r²SCAN. r²SCAN adds the shifts from a finer k-mesh and from spin–orbit coupling. The potentials at the atoms of an r²SCAN superlattice line up the two layers, whose middles are held while the interfaces relax, and the barriers are the mean of its two interfaces'."}, "check_against_measurements": {"summary": "The barrier for electrons was compared with 10 measured junctions of β-(Al,Ga)₂O₃ on β-Ga₂O₃ (Bhuiyan et al., 2020, 2021 and 2023; Wakabayashi et al., 2018), each a valence offset from photoemission plus measured gaps, with up to 52% Al, which was rounded to eighths. Its mean error was 0.07 eV in a value and 0.12 eV in a change between two junctions, but nine of the ten come from one laboratory and are uncertain by 0.15 to 0.2 eV, and four are on (100), which isn't offered here since its calculated value depends by up to 0.2 eV on where the alloy's cell is cut. The barrier for holes, on which the type of alignment rests, failed its check, and the face's effect, alloys with In or more Al, other substrates and the gaps are unchecked.", "properties": {"barrier for electrons": {"bar": "met", "least_change_taken_as_resolved": "0.2 eV"}}, "failed": {"barrier for holes": "an error in a change of 0.133 eV, against a bar of 0.06 and 0.125 for predicting no change"}}, "warnings": "An alloy is one small ordered cell, the interfaces are undoped, and the atoms don't vibrate. Whether a layer could be grown, or would relax its strain, separate or take another structure, is untested.", "definitions": "The barrier for electrons is the second layer's conduction edge less the first's, and that for holes is the first's valence edge less the second's. Of the four methods, the last is the result, and the only one that the check against measurements speaks of. The substrate only sets the lattice in the plane. Strain is positive under tension, against a lattice that in an alloy is interpolated linearly between calculated ones.", "barriers_from_the_first_layer_into_the_second_eV": {"r²SCAN": {"electrons": 0.22, "holes": -0.15}, "HSE06": {"electrons": 0.302, "holes": -0.144}, "dielectric-dependent hybrid": {"electrons": 0.27, "holes": -0.232}, "that hybrid with spin–orbit coupling": {"electrons": 0.27, "holes": -0.233}}, "calculated_alignment": "staggered (type II)", "layers": [{"material": "β-Al₁.₅In₀.₅O₃", "is_an_ordered_model_of_an_alloy": true, "strains_along_the_cell_vectors_in_the_plane_percent": [0.64, -0.24], "principal_strains_in_the_plane_percent": [-0.8, 0.88], "strain_along_the_growth_percent": 0.58, "mean_bonds_A": {"In–O": 2.139, "Al–O": 1.971, "Al–O in tetrahedra": 1.776}, "electronic_permittivity_r2scan": 3.22, "share_of_exact_exchange": 0.311, "orbitals_of_the_edges_r2scan": {"valence": {"O 2p": 0.969, "Al 3p": 0.02}, "conduction": {"O 2s": 0.283, "O 2p": 0.092, "In 5s": 0.316, "In 5p": 0.021, "Al 3s": 0.28, "Al 3p": 0.008}}, "gap_eV": {"r²SCAN": 3.667, "HSE06": 4.723, "dielectric-dependent hybrid": 6.077, "that hybrid with spin–orbit coupling": 6.079}, "structure_before_relaxing_A": {"symbols": ["O", "O", "O", "O", "O", "O", "O", "O", "O", "O", "O", "O", "In", "In", "Al", "Al", "Al", "Al", "Al", "Al"], "cell": [[5.809, 0.0, 0.0], [-2.925066, 11.899769, 0.0], [0.0, 0.0, 3.034343]], "positions": [[0.156354, 1.963462, 0.0], [2.764431, 2.05866, 0.0], [0.04208, 5.902285, 0.0], [2.841854, 5.997484, 0.0], [0.119503, 9.841109, 0.0], [2.72758, 9.936307, 0.0], [4.304387, 0.047599, 1.517172], [1.582036, 3.891225, 1.517172], [4.190113, 3.986423, 1.517172], [-1.306179, 7.913346, 1.517172], [1.301898, 8.008545, 1.517172], [-1.420453, 11.85217, 1.517172], [2.990452, 4.045922, 0.0], [-0.106518, 7.853848, 0.0], [1.356015, 1.903963, 1.517172], [1.527919, 9.995806, 1.517172], [4.354899, 1.070979, 0.0], [-1.470965, 10.82879, 0.0], [-0.008432, 4.878905, 1.517172], [2.892366, 7.020864, 1.517172]]}, "structure_after_relaxing_A": {"symbols": ["O", "O", "O", "O", "O", "O", "O", "O", "O", "O", "O", "O", "In", "In", "Al", "Al", "Al", "Al", "Al", "Al"], "cell": [[5.809, 0.0, 0.0], [-2.925066, 11.899769, 0.0], [0.0, 0.0, 3.052527]], "positions": [[0.15338, 1.749455, 0.0], [2.728299, 1.857822, 0.0], [0.085904, 5.69569, 0.0], [2.79803, 6.204079, 0.0], [0.155635, 10.041948, 0.0], [2.730554, 10.150314, 0.0], [4.316944, 0.107835, 1.526264], [1.409403, 3.697843, 1.526264], [4.307347, 3.949836, 1.526264], [-1.423413, 7.949934, 1.526264], [1.474531, 8.201926, 1.526264], [-1.433009, 11.791934, 1.526264], [2.915668, 4.030594, 0.0], [-0.031733, 7.869175, 0.0], [1.305074, 1.728429, 1.526264], [1.57886, 10.17134, 1.526264], [4.338338, 1.009316, 0.0], [-1.454404, 10.890453, 0.0], [0.005141, 4.781101, 1.526264], [2.878793, 7.118669, 1.526264]]}}, {"material": "β-AlGaO₃", "is_an_ordered_model_of_an_alloy": true, "strains_along_the_cell_vectors_in_the_plane_percent": [1.66, 1.85], "principal_strains_in_the_plane_percent": [1.64, 1.93], "strain_along_the_growth_percent": -1.58, "mean_bonds_A": {"Al–O": 1.942, "Ga–O in tetrahedra": 1.854}, "electronic_permittivity_r2scan": 3.37, "share_of_exact_exchange": 0.297, "orbitals_of_the_edges_r2scan": {"valence": {"O 2p": 0.981, "Ga 4p": 0.008}, "conduction": {"O 2s": 0.3, "O 2p": 0.061, "Al 3s": 0.198, "Ga 4s": 0.422, "Ga 4p": 0.018}}, "gap_eV": {"r²SCAN": 3.737, "HSE06": 4.881, "dielectric-dependent hybrid": 6.115, "that hybrid with spin–orbit coupling": 6.116}, "structure_before_relaxing_A": {"symbols": ["O", "O", "O", "O", "O", "O", "O", "O", "O", "O", "O", "O", "Al", "Al", "Al", "Al", "Ga", "Ga", "Ga", "Ga"], "cell": [[5.809, 0.0, 0.0], [-2.925066, 11.899769, 0.0], [0.0, 0.0, 2.942612]], "positions": [[0.156354, 1.963462, 0.0], [2.764431, 2.05866, 0.0], [0.04208, 5.902285, 0.0], [2.841854, 5.997484, 0.0], [0.119503, 9.841109, 0.0], [2.72758, 9.936307, 0.0], [4.304387, 0.047599, 1.471306], [1.582036, 3.891225, 1.471306], [4.190113, 3.986423, 1.471306], [-1.306179, 7.913346, 1.471306], [1.301898, 8.008545, 1.471306], [-1.420453, 11.85217, 1.471306], [2.990452, 4.045922, 0.0], [-0.106518, 7.853848, 0.0], [1.356015, 1.903963, 1.471306], [1.527919, 9.995806, 1.471306], [4.354899, 1.070979, 0.0], [-1.470965, 10.82879, 0.0], [-0.008432, 4.878905, 1.471306], [2.892366, 7.020864, 1.471306]]}, "structure_after_relaxing_A": {"symbols": ["O", "O", "O", "O", "O", "O", "O", "O", "O", "O", "O", "O", "Al", "Al", "Al", "Al", "Ga", "Ga", "Ga", "Ga"], "cell": [[5.809, 0.0, 0.0], [-2.925066, 11.899769, 0.0], [0.0, 0.0, 2.927117]], "positions": [[0.203395, 1.934882, 0.0], [2.757639, 2.091436, -0.0], [0.047462, 5.9645, 0.0], [2.836473, 5.935269, 0.0], [0.126295, 9.808333, 0.0], [2.680539, 9.964887, 0.0], [4.299005, -0.014615, 1.463558], [1.588828, 3.858448, 1.463558], [4.143072, 4.015002, 1.463558], [-1.259138, 7.884767, 1.463558], [1.295106, 8.041321, 1.463558], [-1.415071, 11.914385, 1.463558], [2.954693, 4.054115, 0.0], [-0.070759, 7.845654, -0.0], [1.391774, 1.89577, 1.463558], [1.49216, 10.003999, 1.463558], [4.36664, 1.090225, 0.0], [-1.482705, 10.809544, 0.0], [-0.020172, 4.85966, 1.463558], [2.904107, 7.040109, 1.463558]]}}], "superlattice": {"thicknesses_A": {"β-Al₁.₅In₀.₅O₃": 10.7, "β-AlGaO₃": 10.2}, "atoms_held": [2, 5, 9, 12, 16, 19, 22, 25, 29, 32, 36, 39, 44, 47, 50, 53, 58, 61, 64, 67, 71, 74, 78, 81, 85, 88, 93, 96, 100, 103, 107, 110, 113, 116, 121, 124, 127, 130, 135, 138], "structure_before_relaxing_A": {"symbols": ["O", "O", "O", "O", "O", "O", "O", "O", "O", "O", "O", "O", "O", "O", "O", "O", "O", "O", "O", "O", "O", "O", "O", "O", "O", "O", "O", "O", "O", "O", "O", "O", "O", "O", "O", "O", "O", "O", "O", "O", "O", "O", "In", "In", "In", "In", "In", "In", "In", "Al", "Al", "Al", "Al", "Al", "Al", "Al", "Al", "Al", "Al", "Al", "Al", "Al", "Al", "Al", "Al", "Al", "Al", "Al", "Al", "Al", "O", "O", "O", "O", "O", "O", "O", "O", "O", "O", "O", "O", "O", "O", "O", "O", "O", "O", "O", "O", "O", "O", "O", "O", "O", "O", "O", "O", "O", "O", "O", "O", "O", "O", "O", "O", "O", "O", "O", "O", "O", "O", "Al", "Al", "Al", "Al", "Al", "Al", "Al", "Al", "Al", "Al", "Al", "Al", "Al", "Al", "Ga", "Ga", "Ga", "Ga", "Ga", "Ga", "Ga", "Ga", "Ga", "Ga", "Ga", "Ga", "Ga", "Ga"], "cell": [[5.809, 0.0, 0.0], [-2.925066, 11.899769, 0.0], [0.0, 0.0, 20.928754]], "positions": [[0.15338, 1.749455, -0.0], [0.15338, 1.749455, 3.052527], [0.15338, 1.749455, 6.105054], [0.15338, 1.749455, 9.157581], [2.728299, 1.857822, 3.052527], [2.728299, 1.857822, 6.105054], [2.728299, 1.857822, 9.157581], [0.085904, 5.69569, -0.0], [0.085904, 5.69569, 3.052527], [0.085904, 5.69569, 6.105054], [0.085904, 5.69569, 9.157581], [2.79803, 6.204079, 3.052527], [2.79803, 6.204079, 6.105054], [2.79803, 6.204079, 9.157581], [0.155635, 10.041948, -0.0], [0.155635, 10.041948, 3.052527], [0.155635, 10.041948, 6.105054], [0.155635, 10.041948, 9.157581], [2.730554, 10.150314, 3.052527], [2.730554, 10.150314, 6.105054], [2.730554, 10.150314, 9.157581], [4.316944, 0.107835, 1.526264], [4.316944, 0.107835, 4.578791], [4.316944, 0.107835, 7.631318], [1.409403, 3.697843, 1.526264], [1.409403, 3.697843, 4.578791], [1.409403, 3.697843, 7.631318], [1.409403, 3.697843, 10.683845], [4.307347, 3.949836, 1.526264], [4.307347, 3.949836, 4.578791], [4.307347, 3.949836, 7.631318], [-1.423413, 7.949934, 1.526264], [-1.423413, 7.949934, 4.578791], [-1.423413, 7.949934, 7.631318], [-1.423413, 7.949934, 10.683845], [1.474531, 8.201926, 1.526264], [1.474531, 8.201926, 4.578791], [1.474531, 8.201926, 7.631318], [-1.433009, 11.791934, 1.526264], [-1.433009, 11.791934, 4.578791], [-1.433009, 11.791934, 7.631318], [-1.433009, 11.791934, 10.683845], [2.915668, 4.030594, -0.0], [2.915668, 4.030594, 3.052527], [2.915668, 4.030594, 6.105054], [2.915668, 4.030594, 9.157581], [-0.031733, 7.869175, 3.052527], [-0.031733, 7.869175, 6.105054], [-0.031733, 7.869175, 9.157581], [1.305074, 1.728429, 1.526264], [1.305074, 1.728429, 4.578791], [1.305074, 1.728429, 7.631318], [1.57886, 10.17134, 1.526264], [1.57886, 10.17134, 4.578791], [1.57886, 10.17134, 7.631318], [1.57886, 10.17134, 10.683845], [4.338338, 1.009316, -0.0], [4.338338, 1.009316, 3.052527], [4.338338, 1.009316, 6.105054], [4.338338, 1.009316, 9.157581], [-1.454404, 10.890453, 3.052527], [-1.454404, 10.890453, 6.105054], [-1.454404, 10.890453, 9.157581], [0.005141, 4.781101, 1.526264], [0.005141, 4.781101, 4.578791], [0.005141, 4.781101, 7.631318], [2.878793, 7.118669, 1.526264], [2.878793, 7.118669, 4.578791], [2.878793, 7.118669, 7.631318], [2.878793, 7.118669, 10.683845], [0.203395, 1.934882, 12.147403], [0.203395, 1.934882, 15.07452], [0.203395, 1.934882, 18.001637], [2.757639, 2.091436, 12.147403], [2.757639, 2.091436, 15.07452], [2.757639, 2.091436, 18.001637], [2.757639, 2.091436, 0.0], [0.047462, 5.9645, 12.147403], [0.047462, 5.9645, 15.07452], [0.047462, 5.9645, 18.001637], [2.836473, 5.935269, 12.147403], [2.836473, 5.935269, 15.07452], [2.836473, 5.935269, 18.001637], [2.836473, 5.935269, 0.0], [0.126295, 9.808333, 12.147403], [0.126295, 9.808333, 15.07452], [0.126295, 9.808333, 18.001637], [2.680539, 9.964887, 12.147403], [2.680539, 9.964887, 15.07452], [2.680539, 9.964887, 18.001637], [2.680539, 9.964887, 0.0], [1.373939, 11.885154, 10.683844], [1.373939, 11.885154, 13.610961], [1.373939, 11.885154, 16.538078], [1.373939, 11.885154, 19.465195], [1.588828, 3.858448, 13.610961], [1.588828, 3.858448, 16.538078], [1.588828, 3.858448, 19.465195], [4.143072, 4.015002, 10.683844], [4.143072, 4.015002, 13.610961], [4.143072, 4.015002, 16.538078], [4.143072, 4.015002, 19.465195], [-1.259138, 7.884767, 13.610961], [-1.259138, 7.884767, 16.538078], [-1.259138, 7.884767, 19.465195], [1.295106, 8.041321, 10.683844], [1.295106, 8.041321, 13.610961], [1.295106, 8.041321, 16.538078], [1.295106, 8.041321, 19.465195], [1.509995, 0.014616, 13.610961], [1.509995, 0.014616, 16.538078], [1.509995, 0.014616, 19.465195], [2.954693, 4.054115, 12.147403], [2.954693, 4.054115, 15.07452], [2.954693, 4.054115, 18.001637], [-0.070759, 7.845654, 12.147403], [-0.070759, 7.845654, 15.07452], [-0.070759, 7.845654, 18.001637], [-0.070759, 7.845654, 0.0], [1.391774, 1.89577, 10.683844], [1.391774, 1.89577, 13.610961], [1.391774, 1.89577, 16.538078], [1.391774, 1.89577, 19.465195], [1.49216, 10.003999, 13.610961], [1.49216, 10.003999, 16.538078], [1.49216, 10.003999, 19.465195], [4.36664, 1.090225, 12.147403], [4.36664, 1.090225, 15.07452], [4.36664, 1.090225, 18.001637], [-1.482705, 10.809544, 12.147403], [-1.482705, 10.809544, 15.07452], [-1.482705, 10.809544, 18.001637], [-1.482705, 10.809544, 0.0], [-0.020172, 4.85966, 10.683844], [-0.020172, 4.85966, 13.610961], [-0.020172, 4.85966, 16.538078], [-0.020172, 4.85966, 19.465195], [2.904107, 7.040109, 13.610961], [2.904107, 7.040109, 16.538078], [2.904107, 7.040109, 19.465195]]}, "structure_after_relaxing_A": {"symbols": ["O", "O", "O", "O", "O", "O", "O", "O", "O", "O", "O", "O", "O", "O", "O", "O", "O", "O", "O", "O", "O", "O", "O", "O", "O", "O", "O", "O", "O", "O", "O", "O", "O", "O", "O", "O", "O", "O", "O", "O", "O", "O", "In", "In", "In", "In", "In", "In", "In", "Al", "Al", "Al", "Al", "Al", "Al", "Al", "Al", "Al", "Al", "Al", "Al", "Al", "Al", "Al", "Al", "Al", "Al", "Al", "Al", "Al", "O", "O", "O", "O", "O", "O", "O", "O", "O", "O", "O", "O", "O", "O", "O", "O", "O", "O", "O", "O", "O", "O", "O", "O", "O", "O", "O", "O", "O", "O", "O", "O", "O", "O", "O", "O", "O", "O", "O", "O", "O", "O", "Al", "Al", "Al", "Al", "Al", "Al", "Al", "Al", "Al", "Al", "Al", "Al", "Al", "Al", "Ga", "Ga", "Ga", "Ga", "Ga", "Ga", "Ga", "Ga", "Ga", "Ga", "Ga", "Ga", "Ga", "Ga"], "cell": [[5.809, 0.0, 0.0], [-2.925066, 11.899769, 0.0], [0.0, 0.0, 20.928754]], "positions": [[0.139517, 1.805449, 0.045657], [0.14284, 1.763125, 3.067461], [0.15338, 1.749455, 6.105054], [0.149096, 1.813712, 9.145053], [2.730117, 1.882758, 3.054045], [2.728299, 1.857822, 6.105054], [2.741519, 1.894298, 9.154438], [0.075289, 5.930469, 0.110442], [0.111503, 5.719159, 3.089148], [0.085904, 5.69569, 6.105054], [0.065385, 5.704312, 9.081858], [2.85219, 6.253841, 3.036321], [2.79803, 6.204079, 6.105054], [2.838144, 6.237033, 9.140878], [0.134977, 9.842626, 0.031307], [0.147092, 10.022968, 3.047488], [0.155635, 10.041948, 6.105054], [0.139873, 10.001925, 9.165444], [2.73107, 10.094558, 3.051551], [2.730554, 10.150314, 6.105054], [2.736013, 10.084626, 9.144338], [4.306531, 0.065016, 1.555251], [4.316944, 0.107835, 4.578791], [4.321182, 0.094535, 7.626622], [1.424293, 3.747228, 1.520224], [1.409403, 3.697843, 4.578791], [1.432662, 3.703789, 7.642406], [1.532012, 3.775508, 10.783607], [4.366495, 3.971878, 1.529642], [4.307347, 3.949836, 4.578791], [4.307636, 3.920542, 7.641704], [-1.324219, 7.937137, 1.341521], [-1.423413, 7.949934, 4.578791], [-1.42762, 7.983126, 7.638538], [-1.371144, 7.882862, 10.869163], [1.395856, 8.138097, 1.432207], [1.474531, 8.201926, 4.578791], [1.450494, 8.19688, 7.64344], [-1.44042, 11.827207, 1.596074], [-1.433009, 11.791934, 4.578791], [-1.436149, 11.802058, 7.62656], [-1.424425, 11.851181, 10.595663], [2.987333, 4.05078, -0.013474], [2.932415, 4.069158, 3.034265], [2.915668, 4.030594, 6.105054], [2.955355, 4.081336, 9.203792], [-0.056654, 7.855033, 3.007106], [-0.031733, 7.869175, 6.105054], [-0.082679, 7.834881, 9.215477], [1.305065, 1.774334, 1.559418], [1.305074, 1.728429, 4.578791], [1.317137, 1.752016, 7.623139], [1.526734, 10.103303, 1.554264], [1.57886, 10.17134, 4.578791], [1.571906, 10.143936, 7.619161], [1.530934, 10.084021, 10.630792], [4.343296, 1.00958, 0.064822], [4.33068, 1.017164, 3.059018], [4.338338, 1.009316, 6.105054], [4.346899, 1.028226, 9.126644], [-1.466703, 10.872089, 3.073958], [-1.454404, 10.890453, 6.105054], [-1.464306, 10.871768, 9.126213], [0.037594, 4.865965, 1.537862], [0.005141, 4.781101, 4.578791], [0.007783, 4.754209, 7.602583], [2.91121, 7.182237, 1.51298], [2.878793, 7.118669, 4.578791], [2.87411, 7.142645, 7.62054], [2.882442, 7.078328, 10.706112], [0.21608, 1.866787, 12.129706], [0.203395, 1.934882, 15.07452], [0.203376, 1.87426, 18.00222], [2.752287, 2.058739, 12.160424], [2.757639, 2.091436, 15.07452], [2.752468, 2.073782, 18.000466], [2.741224, 1.889445, 0.045095], [0.070931, 5.984949, 12.129349], [0.047462, 5.9645, 15.07452], [0.082521, 6.000553, 17.988217], [2.814538, 5.945049, 12.068186], [2.836473, 5.935269, 15.07452], [2.838392, 5.954827, 18.034344], [2.827676, 6.148807, 0.109011], [0.127037, 9.82683, 12.144498], [0.126295, 9.808333, 15.07452], [0.127215, 9.821031, 18.001961], [2.666696, 10.031113, 12.130052], [2.680539, 9.964887, 15.07452], [2.669139, 9.971806, 18.021119], [2.666089, 10.027761, 0.048522], [1.38255, 11.944448, 10.595208], [1.368203, 11.894591, 13.602783], [1.373939, 11.885154, 16.538078], [1.365612, 11.912249, 19.537524], [1.583702, 3.860119, 13.615644], [1.588828, 3.858448, 16.538078], [1.521755, 3.80838, 19.361325], [4.216016, 3.954974, 10.864055], [4.139664, 4.036488, 13.635779], [4.143072, 4.015002, 16.538078], [4.258251, 4.001437, 19.277107], [-1.266794, 7.871848, 13.642237], [-1.259138, 7.884767, 16.538078], [-1.223664, 7.889629, 19.452083], [1.39453, 8.091785, 10.777193], [1.298187, 8.043183, 13.618312], [1.295106, 8.041321, 16.538078], [1.295174, 8.072398, 19.477655], [1.514872, -0.000459, 13.601373], [1.509995, 0.014616, 16.538078], [1.500336, -0.028393, 19.489527], [2.936898, 4.024615, 12.206576], [2.954693, 4.054115, 15.07452], [2.951505, 4.040539, 17.951511], [-0.068812, 7.880468, 12.206152], [-0.070759, 7.845654, 15.07452], [-0.057699, 7.869851, 17.984093], [-0.046405, 7.889837, -0.019958], [1.357008, 1.806062, 10.630862], [1.391215, 1.866794, 13.600199], [1.391774, 1.89577, 16.538078], [1.341576, 1.825706, 19.490942], [1.4953, 10.026544, 13.603099], [1.49216, 10.003999, 16.538078], [1.486949, 10.04424, 19.497918], [4.360294, 1.077808, 12.115176], [4.36664, 1.090225, 15.07452], [4.35215, 1.071643, 18.026243], [-1.477537, 10.819004, 12.11483], [-1.482705, 10.809544, 15.07452], [-1.489723, 10.808231, 18.004295], [-1.47772, 10.814178, 0.063284], [-0.003871, 4.823328, 10.705323], [-0.021793, 4.874619, 13.602227], [-0.020172, 4.85966, 16.538078], [0.017289, 4.927344, 19.46538], [2.900315, 7.015821, 13.584948], [2.904107, 7.040109, 16.538078], [2.918103, 7.109057, 19.475575]]}}, "run_times": ["r²SCAN relaxation of a strained layer in the DFT code, 2 runs (20 atoms): 20 to 23 s each on 16 vCPUs (AMD EPYC).", "r²SCAN bands and permittivity of a strained layer in the DFT code, 2 runs (20 atoms): 193 to 238 s each on 16 vCPUs (AMD EPYC).", "r²SCAN, HSE06, dielectric-dependent hybrid and spin–orbit levels of a strained layer in the DFT code, 2 runs (20 atoms): 45 to 62 s each on 16 vCPUs (AMD EPYC).", "r²SCAN relaxation of the superlattice (140 atoms): 86 s on 16 vCPUs (AMD EPYC)."]}